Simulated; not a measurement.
{"formula": "LaPt2Si", "space_group": "Cmcm", "property": "Bader charges", "method": {"name": "r²SCAN, with Bader's analysis of the density", "program": "our DFT code", "known_error": "In our tests on over 100 crystals, our DFT code's and VASP's mean charges of an element differed by 0.01 e in the median, and by about 0.3 e at most, in perchlorates, where our DFT code's match a calculation with all the electrons."}, "notes": ["A Bader charge is not an oxidation state: in a salt it's usually smaller, and in an alloy it also counts how the atoms share the space.", "Our own script averages the atoms' charges, and gives any maximum of the density on a bond between two like atoms of a non-metal or metalloid to those atoms.", "Electrons between the atoms, as in an electride, count as an atom's unless the density has a maximum there.", "The values leave out spin–orbit coupling."], "structure": {"cell": {"a": 4.158, "b": 18.341, "c": 4.195}, "sites": [["La", "4c", 0, 0.1016, 0.25], ["Pt", "4c", 0, 0.4502, 0.25], ["Pt", "4c", 0, 0.7518, 0.25], ["Si", "4c", 0, 0.3201, 0.25]], "relaxed_in": "r²SCAN", "starting_structure": "a calculated one from the Open Quantum Materials Database"}, "values": {"mean_charges_e": {"La": 1.67, "Pt": -1.34, "Si": 1.01}, "mean_basin_volumes_Å3": {"La": 20.6, "Pt": 24.1, "Si": 11.3}}, "ground_state": {"method": "r²SCAN", "program": "our DFT code", "energy_above_hull_meV_per_atom": 0, "magnetic_order": "none"}, "run_times": {"this_property": ["Our DFT code, r²SCAN single point with Bader charges (8 atoms, 540 k-points): 37 s on 4 vCPUs (AMD EPYC)."]}}